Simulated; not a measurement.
{"formula": "Fr2B2S5", "space_group": "Cmcm", "property": "electric field gradients and quadrupole couplings", "method": {"name": "r²SCAN+rVV10", "program": "dft", "known_error": "In our tests on 74 crystals, 83 quadrupole couplings of various elements lay typically 10% from the measured ones, and within 25% four times in five, though small ones can be far off."}, "notes": ["The gradients are for atoms at rest. Vzz is the tensor's principal value of largest size. A coupling is the size of eQVzz/h, for the isotope's tabulated quadrupole moment Q (Stone, IAEA, INDC(NDS)-0833, 2021). A site's number counts its element's sites in the structure's order.", "We haven't compared a gradient at Fr with measurement, so the known error doesn't cover it.", "The values leave out spin–orbit coupling.", "The remaining notes are on the crystal's structure and ground state.", "Nearly all the compounds of Fr from which the hull is built are copies of like elements' compounds, so a missing competing phase is likelier than usual.", "The gap in r²SCAN+rVV10 is typically 20 to 30% too narrow, by our tests."], "caution": "Some of these results are doubtful; see the notes after them.", "values": {"sites": {"Fr": {"Vzz_1e21_V_per_m2": -12.2, "asymmetry": 0.53}, "B": {"Vzz_1e21_V_per_m2": 2.12, "asymmetry": 0.68, "Vzz_axis": "along c", "isotope": "11B", "quadrupole_coupling_size_MHz": 2.09, "highest_NQR_line_MHz": 1.12}, "S1": {"Vzz_1e21_V_per_m2": 8.91, "asymmetry": 0.44, "isotope": "33S", "quadrupole_coupling_size_MHz": 15.0, "highest_NQR_line_MHz": 7.72}, "S2": {"Vzz_1e21_V_per_m2": 23.8, "asymmetry": 0.55, "isotope": "33S", "quadrupole_coupling_size_MHz": 40.0, "highest_NQR_line_MHz": 21.0}, "S3": {"Vzz_1e21_V_per_m2": -9.45, "asymmetry": 0.93, "isotope": "33S", "quadrupole_coupling_size_MHz": 15.9, "highest_NQR_line_MHz": 8.99}}}, "structure": {"cell": {"a": 15.764, "b": 7.622, "c": 9.265}, "sites": [["Fr", "8e", 0.1501, 0, 0], ["B", "8g", 0.0927, 0.4123, 0.25], ["S", "4c", 0, 0.2646, 0.25], ["S", "8g", 0.0665, 0.6468, 0.25], ["S", "8g", 0.1982, 0.342, 0.25]], "relaxed_in": "r²SCAN+rVV10", "starting_structure": "a guess, made by putting other elements into another crystal's structure, with its cell estimated from like compounds, by learned potentials and a fit to DFT's volumes"}, "ground_state": {"method": "r²SCAN+rVV10", "program": "dft", "energy_above_hull_meV_per_atom": 30, "magnetic_order": "none"}, "notes_on_the_results": {"notes": ["By Löwdin's projections, B's p orbital along the axis of Vzz holds 0.67 electrons, and the two across it 0.83 each on average. These counts move charge from anions to cations, so they compare only between sites with like neighbours, and to about 0.03 electron. In our tests an imbalance of under 0.2 electron followed the gradient poorly.", "Where the asymmetry is near 1, Vzz's sign and axis say little."]}, "run_times": {"this_property": ["r²SCAN+rVV10 single point with electric field gradients (18 atoms, 80 k-points): 9 s on 16 vCPUs (AMD EPYC).", "r²SCAN+rVV10 single point (18 atoms, 80 k-points): 29 s on 16 vCPUs (Intel Xeon).", "Together these used 10 vCPU-minutes."]}}